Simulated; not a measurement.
{"formula": "CdGa4As4Se", "space_group": "R3m", "property": "point defect", "of": {"defect": "As on Se's site"}, "method": {"name": "r²SCAN supercell at one k-point, searched from several starting structures in PBEsol, corrected for its size, and set against HSE06's band edges", "program": "VASP 6.6.1, with our DFT code for the band edges and the permittivity, and pydefect 0.10.1 for the correction"}, "notes": ["Charges from +1 to −1 were calculated, in a supercell of 70 atoms whose images lie 10.7 Å apart. There, at one mean-value k-point, away from Γ, VASP relaxed eight defect structures with PBEsol, and then, with r²SCAN, the best at each charge that the defect held. A relaxation stops, often at its first step in the second functional, once it is predicted to gain under 4 meV more in the first or 8 meV in the second, and that gain is counted. One that runs out of steps may have up to 50 meV left. The size correction (after Kumagai and Oba) uses a static permittivity of 13.3 to 13.4 by axis.", "Only the nearest neighbours are listed, so longer bonds may be left out."], "values": {"host_band_gap_eV": 1.11, "stable_charges": [0, -1], "transition_levels": [{"charges": "0/-1", "above_valence_band_eV": 0.04, "below_conduction_band_eV": 1.07, "kind": "shallow acceptor"}], "formation_energy_with_fermi_level_at_valence_band_top_eV": {"0": 0.9, "-1": 0.94}, "formation_energy_with_fermi_level_in_mid_gap_eV": 0.38, "growth_for_these_energies": {"favours_the_defect": "most", "chemical_potentials_from_elements_at_0_K_eV": {"As": -0.11, "Se": -1.3}, "in_equilibrium_with": ["the phases into which the crystal would decompose, in its place", "solid CdSe from the Materials Project", "solid Cd₃As₂ from the Materials Project", "solid CdAs₂ from the Materials Project"]}, "opposite_growth": {"chemical_potentials_from_elements_at_0_K_eV": {"As": -0.47, "Se": -0.95}, "in_equilibrium_with": ["the phases into which the crystal would decompose, in its place", "solid GaAs from the Materials Project", "solid GaSe from the Materials Project"], "adds_to_formation_energy_eV": 0.71}}, "structure": {"cell": {"a": 4.042, "c": 50.452}, "sites": [["Cd", "3a", 0, 0, 0], ["Ga", "3a", 0, 0, 0.1964], ["Ga", "3a", 0, 0, 0.4004], ["Ga", "3a", 0, 0, 0.5941], ["Ga", "3a", 0, 0, 0.7984], ["As", "3a", 0, 0, 0.0513], ["As", "3a", 0, 0, 0.2453], ["As", "3a", 0, 0, 0.4493], ["As", "3a", 0, 0, 0.8473], ["Se", "3a", 0, 0, 0.6422]], "relaxed_in": "r²SCAN", "starting_structure": "a calculated one from the Materials Project"}, "ground_state": {"method": "r²SCAN", "program": "our DFT code", "energy_above_hull_meV_per_atom": 24, "magnetic_order": "none"}, "notes_on_the_results": {"notes": ["Aligned by the mean electrostatic potential, HSE06's valence-band top lies 0.16 eV below r²SCAN's, and its conduction-band bottom 0.22 eV above r²SCAN's, whose gap is 0.73 eV with the supercell's settings. Unless it is said below, a deep level stays put while those edges move, so its depth changes by that edge's shift.", "The level (0/−1) is shallow: no deeper state of its hole was found by a search that began in PBEsol, and a hydrogen-like model with a calculated band mass of 0.47 free-electron masses binds it by roughly 0.036 eV.", "At a charge of −1, it has 1 Ga at 2.36 Å and 3 Cd at 2.54 Å, where Se had 1 Ga at 2.43 Å and 3 Cd at 2.64 Å.", "These energies put the crystal 24 meV per atom above its competing phases of other formulas, which is within the functional's error, so it is taken as level with them, which narrows the chemical potentials' range or fixes them.", "With the Fermi level less than 0.17 eV below the conduction-band bottom its energy is below zero, so it would form until it had pushed the Fermi level back.", "The remaining notes are on the crystal's structure and ground state.", "At its size, the gap in r²SCAN is typically 20 to 40% too narrow, by our tests, and can be under half the real one."], "on_the_method": {"known_error": "This sort of defect wasn't checked systematically, but donors' levels deeper than 0.1 eV were 0.4 eV from measured ones on average, and anion vacancies' 0.6 eV; formation energies were 0.5 eV off for Schottky and Frenkel pairs, nearly all in halides, and a like calculation of neutral oxygen vacancies was 0.8 eV off."}}, "run_times": {"this_property": ["Our DFT code, r²SCAN single point (10 atoms, 49 k-points): 10 s on 4 vCPUs (AMD EPYC).", "Our DFT code, HSE06 single point with band energies (10 atoms, 100 k-points, bands at 1 k-point): 60 min on 16 vCPUs (AMD EPYC).", "Our DFT code, r²SCAN single point with band energies (10 atoms, 100 k-points, bands at 4 k-points): 12 s on 4 vCPUs (AMD EPYC).", "Our DFT code, r²SCAN DFPT Γ-point phonons, permittivity and Born charges with their ground state (10 atoms, 196 k-points, further k-points of its own for the field's response): 2.5 min on 16 vCPUs (AMD EPYC).", "pydefect, finite-size charge corrections, 7 runs: 2 to 3 s each on 4 vCPUs (AMD EPYC), summing to 15 s.", "Its runs, timed or not, include those on the perfect crystal, and any on an element, but not those behind its hull of competing phases."]}}